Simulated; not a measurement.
{"formula": "RbAgBrF", "space_group": "P-6m2", "property": "band gap", "method": {"name": "HSE06, without phonons or spin–orbit coupling, but for the values that name the coupling", "program": "dft", "known_error": "In our tests on 80 compounds of Cu or Ag, HSE06 missed the measured gap by 0.35 eV on average, and was usually too narrow."}, "structure": {"cell": {"a": 4.751, "c": 4.805}, "sites": [["Rb", "1a", 0, 0, 0], ["Ag", "1d", "1/3", "2/3", 0.5], ["Br", "1f", "2/3", "1/3", 0.5], ["F", "1c", "1/3", "2/3", 0]], "relaxed_in": "r²SCAN+rVV10", "starting_structure": "a calculated one from the Alexandria database"}, "values": {"band_gap_eV": 2.8, "gap_type": "indirect", "valence_top_at": "H", "conduction_bottom_at": "Γ", "least_direct_gap_eV": 3.2, "least_direct_gap_at": "Γ", "band_gap_with_spin_orbit_eV": 2.75}, "ground_state": {"method": "r²SCAN+rVV10", "program": "dft", "energy_above_hull_meV_per_atom": 32, "band_gap_eV": 1.71, "magnetic_order": "none"}, "notes_on_the_results": {"notes": ["The gap with spin–orbit coupling is HSE06's, less the 0.05 eV that the coupling takes from the gap in r²SCAN on this structure.", "The remaining notes are on the crystal's structure and ground state.", "The crystal's relaxation began in space group Cm with 4 atoms in the primitive cell, and ended within 0.03 Å of the higher symmetry of space group P-6m2."]}, "run_times": {"this_property": ["HSE06 single point with band energies (4 atoms, 90 k-points, bands at 2 k-points): 14 s on 16 vCPUs (Intel Xeon).", "r²SCAN single point, 2 runs (4 atoms): 5 s (90 k-points) and 13 s (448 k-points) on 4 vCPUs (Intel Xeon).", "r²SCAN single point with band energies, 2 runs (4 atoms, 90 k-points): 6 s (bands at 11 k-points) and 12 s (bands at 109 k-points) on 4 vCPUs (Intel Xeon).", "r²SCAN+SOC single point with band energies (4 atoms, 90 k-points, with a search for the band edges over many further k-points): 6 s on 16 vCPUs (AMD EPYC).", "Together these used 7.7 vCPU-minutes.", "Of these, the runs added for a study of the band edges with spin–orbit coupling (methods run: r²SCAN, r²SCAN+SOC) used 4.0 vCPU-minutes.", "A calculation may also rest on runs that weren't added for it."]}}